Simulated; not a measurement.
{"formula": "GaN", "space_group": "P6_3mc", "property": "Seebeck coefficient against doping and temperature", "of": {"carriers": "holes"}, "method": {"name": "Boltzmann equation at a constant relaxation time, on r²SCAN's bands with spin–orbit coupling", "program": "The DFT code and BoltzTraP2 26.3.1", "known_error": "In our only tests with gaps over 1 eV in r²SCAN, on three oxides and TiCoSb, whose gaps reach 2.2 eV, it fell short of all 14 measured coefficients, typically by a third."}, "notes": ["BoltzTraP2 interpolated the bands from 124 k-points that symmetry leaves distinct, and misses further points near the edges by about 1 meV.", "Each mass is that of one parabolic band with as many holes and the same conductivity or Seebeck coefficient.", "The values without an axis are for grains of all orientations side by side.", "While one sign of carrier conducts, the coefficient depends on how the relaxation time changes with energy, and not on its length. The second set of values has scattering in proportion to the density of states, which in doped crystals missed measurements by more, nearly always falling short, and sometimes had the wrong sign.", "Doping only moves the Fermi level in the static crystal's bands, which is crude at 10²¹ per cm³. Phonon drag and polarons are left out, and whether the crystal can be so doped or so heated isn't calculated.", "The remaining notes are on the crystal's structure and ground state.", "The gap in r²SCAN is typically 20 to 30% too narrow, by our tests."], "caution": "Some of these results are doubtful; see the notes after them.", "structure": {"cell": {"a": 3.183, "c": 5.183}, "sites": [["Ga", "2b", "1/3", "2/3", 0], ["N", "2b", "1/3", "2/3", 0.3769]], "relaxed_in": "r²SCAN", "starting_structure": "a calculated one from the Materials Project"}, "values": {"net_doping_per_cm3": [1e+18, 1e+19, 1e+20, 1e+21], "seebeck_coefficient_microvolt_per_K": {"300 K": [620, 422, 232, 81], "600 K": [714, 516, 320, 141], "900 K": [767, 569, 372, 184]}, "seebeck_coefficient_with_scattering_by_density_of_states_microvolt_per_K": {"300 K": [556, 360, 180, 58], "600 K": [662, 464, 271, 106], "900 K": [718, 520, 324, 144]}, "seebeck_coefficient_by_axis_microvolt_per_K": {"a": {"300 K": [615, 417, 228, 80], "600 K": [712, 514, 318, 140], "900 K": [765, 567, 370, 183]}, "c": {"300 K": [631, 434, 242, 82], "600 K": [721, 523, 326, 143], "900 K": [771, 573, 375, 185]}}, "conductivity_over_relaxation_time_1e18_per_ohm_m_s": {"300 K": [0.018, 0.18, 1.9, 19], "600 K": [0.019, 0.19, 1.9, 19], "900 K": [0.019, 0.19, 1.9, 19]}, "conductivity_over_relaxation_time_by_axis_1e18_per_ohm_m_s": {"a": {"300 K": [0.019, 0.19, 1.9, 19], "600 K": [0.019, 0.19, 1.9, 19], "900 K": [0.019, 0.19, 1.9, 19]}, "c": {"300 K": [0.017, 0.17, 1.7, 19], "600 K": [0.018, 0.18, 1.9, 19], "900 K": [0.019, 0.19, 1.9, 20]}}, "fermi_level_below_the_valence_band_top_eV": {"300 K": [-0.12, -0.06, 0.01, 0.14], "600 K": [-0.29, -0.17, -0.05, 0.12], "900 K": [-0.49, -0.31, -0.12, 0.09]}, "conductivity_mass_in_electron_masses": {"300 K": [1.5, 1.5, 1.5, 1.5], "600 K": [1.5, 1.5, 1.5, 1.5], "900 K": [1.5, 1.5, 1.5, 1.5]}, "seebeck_mass_in_electron_masses": {"300 K": [2.7, 2.7, 2.7, 2.8], "600 K": [2.8, 2.8, 2.8, 2.8], "900 K": [2.8, 2.8, 2.8, 2.8]}, "highest_power_factor_over_relaxation_time_1e10_W_per_m_K2_s": {"300 K": 13, "600 K": 38, "900 K": 66}, "doping_at_that_power_factor_per_cm3": {"300 K": 5e+20, "600 K": 1e+21, "900 K": 1e+21}, "seebeck_coefficient_at_that_power_factor_microvolt_per_K": {"300 K": 119, "600 K": 141, "900 K": 184}, "gap_of_these_bands_eV": 2.35}, "ground_state": {"method": "r²SCAN", "program": "dft", "energy_above_hull_meV_per_atom": 0, "magnetic_order": "none"}, "notes_on_the_results": {"notes": ["The bands have a gap of 2.35 eV, against a gap of 2.35 eV without spin–orbit coupling.", "Within 0.3 eV of their top, the valence bands have maxima at Γ (one valley, shared by 2 bands) and at Γ (one valley, 0.04 eV lower).", "The highest power factor is sought among the dopings of 10¹⁷ to 10²¹ per cm³ that give the coefficient the carriers' own sign, and leave the Fermi level within 0.5 eV of the gap. At 600 and 900 K it is still rising at one of those limits."]}, "run_times": {"this_property": ["r²SCAN+SOC single point with band energies, 4 runs (4 atoms, 245 k-points): from 8 s (bands at 9 k-points) to 16 s (bands at 50 k-points) on 4 vCPUs, summing to 47 s.", "BoltzTraP2, band interpolation and Boltzmann transport (4 atoms, 12 bands, 124 irreducible k-points): 45 s on 4 vCPUs (AMD EPYC).", "BoltzTraP2, band interpolation and search for valleys (4 atoms, 12 bands, 124 irreducible k-points): 37 s on 4 vCPUs (AMD EPYC).", "Together these used 8.6 vCPU-minutes."]}}